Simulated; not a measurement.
{"formula": "NbO(PO4)", "space_group": "P4/n", "property": "infrared spectrum", "method": {"name": "r²SCAN, from the harmonic vibrations at Γ and the Born charges", "program": "dft", "known_error": "In our tests of r²SCAN on 200 measured infrared and Raman lines of 41 crystals, half of the frequencies were within 1.6% and nine in ten within 7%, soft ones worst, but no intensity was compared with a measurement."}, "notes": ["By symmetry, the optical modes are 5Ag + 4Bg + 6Eg, seen in Raman spectra alone; 5Au + 5Eu, seen in infrared spectra alone; and 3Bu, seen in neither.", "The lines are at their harmonic, transverse frequencies. Stability away from Γ wasn't calculated. Intensities are areas, averaged over directions and for a mole of the formula as it's written. A relative one has the largest as 100, and is null where symmetry forbids the line. Brackets give the direction of the field that is absorbed. Only the main shares of the kinetic energy are given. A line with no motion named may still stretch bonds.", "The remaining notes are on the crystal's structure and ground state.", "In a wide-gap oxide of Ti, V, Nb, Ta, Mo or W, the gap in r²SCAN is typically 0 to 15% below the measured edge of absorption, by our tests."], "values": {"infrared_active_lines": 10, "strongest_line_cm-1": 1009, "its_intensity_km_per_mol": 5413, "total_intensity_km_per_mol": 10535, "highest_polar_longitudinal_frequency_cm-1": 1227, "lines": [{"frequency_cm-1": 68, "symmetry": "Ag", "relative_intensity": null, "raman_active": true, "kinetic_energy": "O 98%", "motion": "turns PO₄ groups"}, {"frequency_cm-1": 109, "symmetry": "Eg", "relative_intensity": null, "raman_active": true, "kinetic_energy": "Nb 61%, O 31%"}, {"frequency_cm-1": 158, "symmetry": "Bg", "relative_intensity": null, "raman_active": true, "kinetic_energy": "O 70%, P 30%", "motion": "shifts PO₄ groups"}, {"frequency_cm-1": 174, "symmetry": "Ag", "relative_intensity": null, "raman_active": true, "kinetic_energy": "Nb 85%, O 15%"}, {"frequency_cm-1": 201, "symmetry": "Eg", "relative_intensity": null, "raman_active": true, "kinetic_energy": "O 88%", "motion": "turns PO₄ groups"}, {"frequency_cm-1": 227, "symmetry": "Eu (⊥ c)", "relative_intensity": 3, "raman_active": false, "kinetic_energy": "O 86%"}, {"frequency_cm-1": 253, "symmetry": "Au (∥ c)", "relative_intensity": 2, "raman_active": false, "kinetic_energy": "O 43%, Nb 42%"}, {"frequency_cm-1": 281, "symmetry": "Bu", "relative_intensity": null, "raman_active": false, "kinetic_energy": "O 100%", "motion": "turns PO₄ groups"}, {"frequency_cm-1": 283, "symmetry": "Eg", "relative_intensity": null, "raman_active": true, "kinetic_energy": "O 83%"}, {"frequency_cm-1": 284, "symmetry": "Eu (⊥ c)", "relative_intensity": 13, "raman_active": false, "kinetic_energy": "O 84%, Nb 15%"}, {"frequency_cm-1": 341, "symmetry": "Eu (⊥ c)", "relative_intensity": 30, "raman_active": false, "kinetic_energy": "O 81%, Nb 18%"}, {"frequency_cm-1": 371, "symmetry": "Au (∥ c)", "relative_intensity": 0, "raman_active": false, "kinetic_energy": "O 100%", "motion": "bends PO₄ groups"}, {"frequency_cm-1": 371, "symmetry": "Eg", "relative_intensity": null, "raman_active": true, "kinetic_energy": "O 82%, Nb 15%"}, {"frequency_cm-1": 445, "symmetry": "Bu", "relative_intensity": null, "raman_active": false, "kinetic_energy": "O 100%", "motion": "bends PO₄ groups"}, {"frequency_cm-1": 453, "symmetry": "Bg", "relative_intensity": null, "raman_active": true, "kinetic_energy": "O 99%", "motion": "bends PO₄ groups"}, {"frequency_cm-1": 463, "symmetry": "Ag", "relative_intensity": null, "raman_active": true, "kinetic_energy": "O 99%", "motion": "bends PO₄ groups"}, {"frequency_cm-1": 580, "symmetry": "Eu (⊥ c)", "relative_intensity": 1, "raman_active": false, "kinetic_energy": "O 49%, P 40%", "motion": "bends PO₄ groups"}, {"frequency_cm-1": 600, "symmetry": "Eg", "relative_intensity": null, "raman_active": true, "kinetic_energy": "O 56%, P 31%", "motion": "bends PO₄ groups"}, {"frequency_cm-1": 603, "symmetry": "Bg", "relative_intensity": null, "raman_active": true, "kinetic_energy": "O 63%, P 37%", "motion": "bends PO₄ groups"}, {"frequency_cm-1": 616, "symmetry": "Au (∥ c)", "relative_intensity": 6, "raman_active": false, "kinetic_energy": "O 57%, P 43%", "motion": "bends PO₄ groups"}, {"frequency_cm-1": 765, "symmetry": "Au (∥ c)", "relative_intensity": 30, "raman_active": false, "kinetic_energy": "O 88%", "motion": "stretches Nb–O"}, {"frequency_cm-1": 766, "symmetry": "Ag", "relative_intensity": null, "raman_active": true, "kinetic_energy": "O 88%", "motion": "stretches Nb–O"}, {"frequency_cm-1": 985, "symmetry": "Bg", "relative_intensity": null, "raman_active": true, "kinetic_energy": "O 68%, P 32%", "motion": "stretches P–O antisymmetrically"}, {"frequency_cm-1": 1009, "symmetry": "Eu (⊥ c)", "relative_intensity": 100, "raman_active": false, "kinetic_energy": "O 61%, P 38%", "motion": "stretches P–O antisymmetrically"}, {"frequency_cm-1": 1013, "symmetry": "Eg", "relative_intensity": null, "raman_active": true, "kinetic_energy": "O 59%, P 41%", "motion": "stretches P–O antisymmetrically"}, {"frequency_cm-1": 1080, "symmetry": "Bu", "relative_intensity": null, "raman_active": false, "kinetic_energy": "O 100%", "motion": "stretches P–O symmetrically"}, {"frequency_cm-1": 1105, "symmetry": "Ag", "relative_intensity": null, "raman_active": true, "kinetic_energy": "O 100%", "motion": "stretches P–O symmetrically"}, {"frequency_cm-1": 1171, "symmetry": "Au (∥ c)", "relative_intensity": 10, "raman_active": false, "kinetic_energy": "O 73%, P 27%", "motion": "stretches P–O antisymmetrically"}]}, "structure": {"origin_choice": 2, "cell": {"a": 6.419, "c": 4.103}, "sites": [["Nb", "2c", 0.25, 0.25, 0.2813], ["P", "2a", 0.25, 0.75, 0], ["O", "2c", 0.25, 0.25, 0.7098], ["O", "8g", 0.0561, 0.7302, 0.786]], "relaxed_in": "r²SCAN", "starting_structure": "a measured one from the Crystallography Open Database"}, "ground_state": {"method": "r²SCAN", "program": "dft", "energy_above_hull_meV_per_atom": 0, "magnetic_order": "none"}, "notes_on_the_results": {"notes": ["The Born charges, as means over directions and each element's atoms, are 6.26 for Nb, 4.93 for P and −2.24 for O."]}, "run_times": {"this_property": ["r²SCAN DFPT Γ-point phonons, permittivity and Born charges with their ground state (14 atoms, 54 k-points, 54-point k-mesh for the density and further k-points of its own for the field's response): 21 s on 16 vCPUs (AMD EPYC)."]}}